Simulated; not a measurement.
{"formula": "C10H8CdN2O2S2", "space_group": "P2_1/c", "property": "band gap under pressure", "method": {"name": "r²SCAN+rVV10, from cells of slightly less and more volume with the shape and atoms relaxed, at 0 K", "program": "dft", "known_error": "In our tests of r²SCAN on nine mostly stiff crystals without moments, the gap's dE/d ln V was on average 1.0 eV from the measured one and its dE/dP 7 meV per GPa, though a soft crystal's error per GPa can be many times that."}, "notes": ["Its molecules, chains or layers are only weakly bound to one another, so the modulus, and any slope per GPa, is rough.", "The remaining notes are on the crystal's structure and ground state.", "The gap in r²SCAN+rVV10 is typically 20 to 30% too narrow, by our tests."], "values": {"gap_slope_with_pressure_meV_per_GPa": -67.3, "gap_slope_with_log_volume_eV": 1.32, "least_direct_gap_slope_with_log_volume_eV": 1.32, "hydrostatic_bulk_modulus_GPa": 19.6}, "structure": {"cell": {"a": 9.93, "b": 3.749, "c": 14.427, "beta": 101.24}, "sites": [["N", "4e", 0.1539, 0.0127, 0.3728], ["H", "4e", 0.0662, 0.7445, 0.7493], ["H", "4e", 0.2855, 0.6868, 0.1938], ["H", "4e", 0.4828, 0.2417, 0.4452], ["H", "4e", 0.5023, 0.5718, 0.799], ["Cd", "2a", 0, 0, 0], ["C", "4e", 0.162, 0.6441, 0.7893], ["C", "4e", 0.2669, 0.1571, 0.4312], ["C", "4e", 0.2846, 0.6779, 0.7601], ["C", "4e", 0.3926, 0.1265, 0.401], ["C", "4e", 0.4027, 0.543, 0.818], ["O", "4e", 0.0311, 0.0156, 0.3972], ["S", "4e", 0.2541, 0.1461, 0.0363]], "relaxed_in": "r²SCAN+rVV10", "starting_structure": "a measured one from the Crystallography Open Database"}, "ground_state": {"method": "r²SCAN+rVV10", "program": "dft", "energy_above_hull_meV_per_atom": 351, "band_gap_eV": 2.8, "magnetic_order": "none"}, "notes_on_the_results": {"notes": ["With 2% less and more volume (steps of 0.02 in ln V), and the shape and atoms relaxed, the pressure changes by +0.43 and −0.36 GPa, which is a bulk modulus of 19.6 GPa. Each 1% of volume changes a by 0.32%, b by 0.37% and c by 0.26%, and the angles too.", "The r²SCAN+rVV10 gap changes by −27 meV when squeezed and by +26 meV when stretched, so dE/d ln V is 1.32 eV and dE/dP is −67.3 meV per GPa.", "The gap stays direct, so the least direct gap has nearly the same slope."]}, "run_times": {"this_property": ["r²SCAN+rVV10 relaxation in a fixed cell, 9 runs (50 atoms, 72 k-points): from 22 s (2 steps) to 64 s (8 steps) on 16 vCPUs, summing to 5.8 min.", "r²SCAN+rVV10 single point with band energies, 3 runs (50 atoms, 18 k-points, bands at 44 k-points): 12 to 17 s each on 16 vCPUs (AMD EPYC), summing to 43 s.", "Together these used 1.7 vCPU-hours."]}}